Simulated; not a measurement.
{"formula": "HfPtGe", "space_group": "F-43m", "property": "elastic stiffness", "method": {"name": "r²SCAN, from the stresses under strains of about 1% with the atoms relaxed, at 0 K", "program": "dft", "known_error": "In our tests of r²SCAN on semiconductors and insulators without moments, the bulk modulus was typically 6% from the measured one (167 crystals), and the shear modulus 4%, mostly too high (57)."}, "notes": ["The constants are the independent ones, in Voigt's notation.", "The first three moduli are a polycrystal's, as Hill's means of Reuss's and Voigt's bounds, and they give the sound speeds and the Debye temperature. The hydrostatic bulk modulus is a single crystal's, in the limit of zero pressure. The minimum conductivity is Cahill's estimate of what vibrations alone would carry in the same solid fully disordered, at high temperature, and isn't the crystal's.", "An elastically stable crystal can still have unstable vibrations.", "The values leave out spin–orbit coupling.", "The remaining notes are on the crystal's structure and ground state.", "In an intermetallic compound, boride, carbide or silicide of a transition metal, the gap in r²SCAN can be too wide as well as too narrow.", "With spin–orbit coupling a gap in r²SCAN is usually too narrow, so it needn't be nearer the real one than the gap without."], "structure": {"cell": {"a": 6.137}, "sites": [["Hf", "4a", 0, 0, 0], ["Pt", "4c", 0.25, 0.25, 0.25], ["Ge", "4b", 0.5, 0.5, 0.5]], "relaxed_in": "r²SCAN", "starting_structure": "a calculated one from the Alexandria database"}, "values": {"bulk_modulus_GPa": 164, "shear_modulus_GPa": 67.9, "young_modulus_GPa": 179, "poisson_ratio": 0.32, "elastically_stable": true, "elastic_constants_GPa": {"C11": 228, "C12": 132, "C44": 85.6}, "density_g_per_cm3": 12.8, "hydrostatic_bulk_modulus_GPa": 164, "bulk_modulus_bounds_GPa": [164, 164], "shear_modulus_bounds_GPa": [65.2, 70.6], "universal_anisotropy_index": 0.41, "bulk_over_shear_modulus": 2.42, "young_moduli_along_x_y_z_GPa": [131, 131, 131], "linear_compressibilities_along_x_y_z_per_TPa": [2.03, 2.03, 2.03], "longitudinal_sound_speed_km_per_s": 4.46, "transverse_sound_speed_km_per_s": 2.3, "mean_sound_speed_km_per_s": 2.58, "debye_temperature_K": 286, "minimum_lattice_thermal_conductivity_W_per_m_K": 0.7}, "ground_state": {"method": "r²SCAN", "program": "dft", "energy_above_hull_meV_per_atom": 0, "magnetic_order": "none"}, "run_times": {"this_property": ["r²SCAN relaxation in a fixed cell for the elastic constants, 2 runs (3 atoms, 7×7×7 k-mesh, 3 steps): 11 to 13 s each on 4 vCPUs (AMD EPYC)."]}}